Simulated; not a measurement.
{"formula": "Na2MgB4N4H20", "space_group": "I4_1/a", "property": "Seebeck coefficient against doping and temperature", "of": {"carriers": "electrons"}, "method": {"name": "Boltzmann equation at a constant relaxation time, on HSE06's bands with spin–orbit coupling, as our own script fitted them to its levels and r²SCAN's", "program": "The DFT code and BoltzTraP2 26.3.1", "known_error": "In our only tests with gaps over 1 eV in r²SCAN, on three oxides and TiCoSb, whose gaps reach 2.2 eV, it fell short of all 14 measured coefficients, typically by a third."}, "notes": ["BoltzTraP2 interpolated the bands from 58 k-points that symmetry leaves distinct, and misses further points near the edges by about 2 meV.", "Each mass is that of one parabolic band with as many electrons and the same conductivity or Seebeck coefficient.", "The values without an axis are for grains of all orientations side by side.", "While one sign of carrier conducts, the coefficient depends on how the relaxation time changes with energy, and not on its length. The second set of values has scattering in proportion to the density of states, which in doped crystals missed measurements by more, nearly always falling short, and sometimes had the wrong sign.", "The highest power factor is sought among the dopings of 10¹⁷ to 10²¹ per cm³ that give the coefficient the carriers' own sign, and leave the Fermi level within 0.5 eV of the gap.", "Doping only moves the Fermi level in the static crystal's bands, which is crude at 10²¹ per cm³. Phonon drag and polarons are left out, and whether the crystal can be so doped or so heated isn't calculated.", "The remaining notes are on the crystal's structure and ground state.", "The gap in r²SCAN is typically 20 to 30% too narrow, by our tests."], "structure": {"origin_choice": 2, "cell": {"a": 9.368, "c": 12.299}, "sites": [["Na", "8c", 0, 0, 0], ["Mg", "4b", 0, 0.25, 0.625], ["B", "16f", 0.0444, 0.0049, 0.2288], ["N", "16f", 0.1302, 0.3769, 0.7221], ["H", "16f", -0.0115, 0.4081, 0.2992], ["H", "16f", 0.0675, 0.0831, 0.4646], ["H", "16f", 0.0653, 0.0417, 0.8122], ["H", "16f", 0.1126, 0.0684, 0.158], ["H", "16f", 0.1612, 0.0302, 0.5667]], "relaxed_in": "r²SCAN", "starting_structure": "a measured one from the Crystallography Open Database"}, "values": {"net_doping_per_cm3": [1e+18, 1e+19, 1e+20, 1e+21], "seebeck_coefficient_microvolt_per_K": {"300 K": [-521, -325, -146, -35], "600 K": [-612, -414, -223, -61], "900 K": [-659, -461, -266, -86]}, "seebeck_coefficient_with_scattering_by_density_of_states_microvolt_per_K": {"300 K": [-466, -272, -102, -2], "600 K": [-555, -358, -169, -19], "900 K": [-605, -407, -213, -45]}, "seebeck_coefficient_by_axis_microvolt_per_K": {"a": {"300 K": [-522, -326, -146, -38], "600 K": [-614, -417, -226, -68], "900 K": [-665, -467, -272, -98]}, "c": {"300 K": [-520, -324, -144, -31], "600 K": [-609, -412, -220, -53], "900 K": [-653, -455, -259, -72]}}, "conductivity_over_relaxation_time_1e18_per_ohm_m_s": {"300 K": [0.023, 0.23, 2.2, 17], "600 K": [0.02, 0.2, 2.0, 15], "900 K": [0.018, 0.18, 1.7, 13]}, "conductivity_over_relaxation_time_by_axis_1e18_per_ohm_m_s": {"a": {"300 K": [0.017, 0.17, 1.7, 13], "600 K": [0.016, 0.16, 1.5, 12], "900 K": [0.014, 0.14, 1.4, 11]}, "c": {"300 K": [0.033, 0.33, 3.2, 23], "600 K": [0.029, 0.29, 2.8, 20], "900 K": [0.025, 0.25, 2.4, 17]}}, "fermi_level_above_the_conduction_band_bottom_eV": {"300 K": [-0.09, -0.03, 0.05, 0.25], "600 K": [-0.24, -0.12, 0.01, 0.23], "900 K": [-0.42, -0.24, -0.05, 0.21]}, "conductivity_mass_in_electron_masses": {"300 K": [1.2, 1.3, 1.3, 1.7], "600 K": [1.4, 1.4, 1.4, 1.9], "900 K": [1.6, 1.6, 1.7, 2.2]}, "seebeck_mass_in_electron_masses": {"300 K": [1.2, 1.2, 1.3, 1.2], "600 K": [1.3, 1.3, 1.3, 1.0], "900 K": [1.2, 1.2, 1.2, 1.0]}, "highest_power_factor_over_relaxation_time_1e10_W_per_m_K2_s": {"300 K": 4.6, "600 K": 11, "900 K": 15}, "doping_at_that_power_factor_per_cm3": {"300 K": 1e+20, "600 K": 2e+20, "900 K": 3e+20}, "seebeck_coefficient_at_that_power_factor_microvolt_per_K": {"300 K": -135, "600 K": -156, "900 K": -176}, "gap_of_these_bands_eV": 6.52}, "ground_state": {"method": "r²SCAN", "program": "dft", "energy_above_hull_meV_per_atom": 37, "magnetic_order": "none"}, "notes_on_the_results": {"notes": ["The bands are r²SCAN's, corrected by a fit to HSE06's own levels at 34 k-points. Near the edges the fit misses a point that is left out of it by about 1 meV, on average.", "The bands have a gap of 6.52 eV, against a gap of 5.60 eV in r²SCAN with spin–orbit coupling.", "Within 0.3 eV of their bottom, the conduction bands have minima at Γ (one valley)."]}, "run_times": {"this_property": ["r²SCAN+SOC single point with band energies, 5 runs (62 atoms, 16 k-points): from 12 s (bands at 3 k-points) to 93 s (bands at 71 k-points) on 16 vCPUs (Intel Xeon), summing to 3.0 min.", "Gaussian-process model of a hybrid's correction to the bands, 3 runs: 1 to 2 s each on 4 vCPUs (AMD EPYC), summing to 4 s.", "HSE06+SOC single point with band energies, 3 runs (62 atoms, 2×2×2 k-mesh, light settings): from 80 s to 2.4 min (both of those: bands at 9 k-points) on 32 vCPUs, summing to 6.1 min.", "BoltzTraP2, band interpolation and Boltzmann transport (62 atoms, 17 bands, 58 irreducible k-points): 5 s on 4 vCPUs (AMD EPYC).", "BoltzTraP2, band interpolation and search for valleys (62 atoms, 17 bands, 58 irreducible k-points): 2 s on 4 vCPUs (AMD EPYC).", "Together these used 4.1 vCPU-hours."]}}